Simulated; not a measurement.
{"fragment": "N2", "formula": "N2", "covered_by": "C6H6*, 3 in the cell, or 1.7 a nm²", "abbreviations": {"C6H6": "benzene, C6H6"}, "face": "Mo(110)", "about": "Part of a network of reactions for the thermal atomic layer deposition of Mo on itself. The slab was cut from the crystal at rev-vdW-DF2's lattice (a = 3.149 Å), and is 6.7 Å thick, with its lowest 50% of atoms held. In rev-vdW-DF2's tests of this slab with Cl, CO and an adatom, a finer k-mesh than the energies' moved an energy of adsorption by up to 0.03 eV (1.5%), a wider cell (where the site was the same) by 0.02 eV (0.8%), and more held layers by 0.02 eV (0.9%), where the percentages are of those energies' mean size. ", "method": "Plane-wave PAW DFT in our DFT code. rev-vdW-DF2 made the structures and vibrations, from starts that learned potentials proposed, and r²SCAN+rVV10, optB88-vdW and RPBE are single points on those structures. optB88-vdW is close kin to rev-vdW-DF2, so their agreement shows little. RPBE has no dispersion, so it binds large fragments too weakly, to the slab and to each other. A star marks what is adsorbed. Energies are electronic, with no zero-point energy unless they say so. PET-MAD ran with D3 dispersion. The slab is Mo100, with its lowest 50 atoms held, in a cell of 1.75 nm² by 22.5 Å, with a dipole correction. Its k-mesh is 2×2 shifted for structures and 3×3 for energies, which are extrapolated from a Gaussian smearing of 0.2 eV. Each energy had a search for lower electronic states. rev-vdW-DF2's also tested for a magnet, and the other methods have spin only where it found one. In a bond or a structure the slab's atoms are marked (s) and the layer's (l), and z is from the slab's highest atom under the layer alone. Atoms count as bonded within 1.22 times the sum of their covalent radii plus 0.1 Å, and hollows of different stacking aren't told apart. Wavenumbers are with the slab held still, so by the reduced mass the stretch of a bond to one of its atoms is too low, by up to about half where that atom is much the lighter. The layer is held still too, so the stretch of a heavy atom's bond to one of its light atoms can be several times too low. The layer's copies are spectators, and whatever the equation names is added to them. Every structure has that same count, which stay whole on the slab but are arranged anew, and its energy is taken against the layer alone, as its own search arranged it, which needn't be the lowest way. What is added can squeeze the spectators into the rest of a small cell, which can cost more than on a wide face at this coverage. Only a metal atom that is added, bare or in a complex, may bond to spectators, and not if one of its ligands is their like. Any other bond to one counts as another species, and so as another step. Whether such a layer would form, or last at a process's temperature, isn't tested here.", "the_layer_alone_in_rev-vdW-DF2": {"copies_by_their_bonds": {"C to 1 Mo (×3); C to 2 Mo (×2); C to 3 Mo": 3}}, "known_errors": ["Against 9 binding energies of H, O and small molecules on Ru, Rh and Ir, derived from measurements, the mean absolute error was 0.33 eV (29% of the mean size) in rev-vdW-DF2, 0.49 (43%) in r²SCAN+rVV10, 0.33 (29%) in optB88-vdW and 0.29 (25%) in RPBE. In rev-vdW-DF2, all of them were too strong. RPBE's error is mostly that of NH₃ and two alkanes, which it binds too weakly or not at all. In rev-vdW-DF2, 7 differences between them of over 0.2 eV (0.61 on average) were 25% off, and 100% had the right sign. So rev-vdW-DF2 missed our pass mark (0.2 eV and 25%, with differences under 50% off and 85% right in sign). Trends between faces are barely tested. No measured case had a halogen, a precursor or a large ligand, or was on Mo or a compound.", "That check is of clean faces. Among spectators only two values were checked, water's binding among O on Ru and CO's barrier to burning among O on Rh (with 0.44 of a layer, against the measured 0.5), and the mean absolute error was 0.18 eV (20% of the mean size) in rev-vdW-DF2, 0.33 (37%) in r²SCAN+rVV10, 0.18 (21%) in optB88-vdW and 0.27 (30%) in RPBE. These are too few for a pass.", "A lower arrangement may exist. A fragment that is no step's reactant has seldom had such a start.", "Of 161 random states and tops on covered faces, a search twice as long from another seed found one lower by over 0.1 eV for 29 (18%), by 1.12 eV at most, and only a higher one for 25. It found one for 1 of the 2 that had none.", "In 14 random cases with no spin in the narrower cells, VASP's r²SCAN+rVV10 gave the saddles' heights over their two ends within 0.008 eV of this program's on average (1.0% of their mean size), and 0.04 eV at worst."], "search": "The learned potential PET-MAD relaxed 73 starts, and then 48 changes to the lowest. Another learned potential relaxed the lowest again. DFT relaxed 4 of the proposed structures.", "reaction": "N2(g) → N2*", "its_energy_eV": {"covered": {"rev-vdW-DF2": -1.64, "r²SCAN+rVV10": -1.85, "optB88-vdW": -1.53, "RPBE": -0.76, "range": "1.09 eV, 75% of their mean size (0.32 eV without RPBE)", "signs": "agree"}, "clean": {"rev-vdW-DF2": -1.61, "r²SCAN+rVV10": -1.8, "optB88-vdW": -1.5, "RPBE": -0.78}}, "rise_from_the_clean_face_eV": {"rev-vdW-DF2": -0.04, "r²SCAN+rVV10": -0.05, "optB88-vdW": -0.03, "RPBE": 0.01, "range": "0.06 eV, of values near zero (0.02 eV without RPBE)", "signs": "too near zero to tell"}, "in_rev-vdW-DF2": {"bonded": "N to 3 Mo (×2)", "bonded_on_the_clean_face": "N to 3 Mo (×2)", "bonds_to_the_slab_Å": {"N1–Mo(s)": [2.08, 2.17, 2.22], "N2–Mo(s)": [2.07, 2.19, 2.26]}, "own_bonds_Å": {"N1–N2": 1.33}, "bader_charge_e": -1.49, "bader_charges_e": {"N1": -0.75, "N2": -0.74}, "work_function_eV": {"the_layer_alone": 3.73, "with_it": 3.75}, "wavenumbers_cm-1": "231 282 313 349 386 1053", "to_the_nearest_spectators_Å": ["N1–H(l) 2.98", "N2–H(l) 3.07", "N2–H(l) 3.51"], "structure_Å": "N1 0.00 0.00 1.18; N2 1.05 -0.81 1.21; Mo(s) 1.43 0.97 -0.13; Mo(s) -0.41 -1.73 -0.14; Mo(s) -1.36 0.92 -0.08; Mo(s) 2.39 -1.67 -0.12; H(l) -1.39 -2.29 2.50; H(l) 3.27 0.85 2.54; H(l) 2.94 -3.42 2.59"}, "notes": ["Some of the clean face's values are from a cell of another width."], "run_times": ["a search for a fragment's layers with the learned potential PET-MAD (172 atoms): 2,164 s on 16 vCPUs (Intel Xeon).", "anneals by molecular dynamics, and relaxations with a learned potential, and not DFT (136 atoms): 90 s on one shared H100.", "relaxations with a learned potential, and not DFT, 2 runs (136 to 138 atoms): 2 s each on one shared H100.", "rev-vdW-DF2 relaxation of a slab in our DFT code, 8 runs (136 to 138 atoms): 226 to 471 s each on 16 vCPUs (AMD EPYC, Intel Xeon).", "rev-vdW-DF2 single point on a slab in our DFT code, with a search for lower electronic states, 4 runs (136 to 138 atoms): 117 to 1,759 s each on 16 vCPUs (AMD EPYC, Intel Xeon).", "a search for a fragment's poses with the learned potential PET-MAD (102 atoms): 215 s on 16 vCPUs (Intel Xeon).", "a search for a fragment's poses among spectators with the learned potential PET-MAD (138 atoms): 409 s on 16 vCPUs (Intel Xeon).", "r²SCAN+rVV10 single point on a slab in our DFT code, with a search for lower electronic states, 2 runs (136 to 138 atoms): 258 to 551 s each on 16 vCPUs (AMD EPYC, Intel Xeon).", "optB88-vdW single point on a slab in our DFT code, with a search for lower electronic states, 2 runs (136 to 138 atoms): 198 to 295 s each on 16 vCPUs (Intel Xeon).", "RPBE single point on a slab in our DFT code, with a search for lower electronic states, 2 runs (136 to 138 atoms): 75 to 91 s each on 16 vCPUs (AMD EPYC).", "rev-vdW-DF2 force constants of an adsorbate by finite differences in our DFT code (138 atoms): 364 s on 16 vCPUs (AMD EPYC)."]}